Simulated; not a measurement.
{"formula": "ZrMoB3", "space_group": "Cmcm", "property": "orbital make-up of the electronic states", "method": {"name": "r²SCAN, with Löwdin's projections of the states", "program": "our DFT code", "known_error": "In our tests on 61 crystals, our DFT code and VASP agreed within 0.05 eV on a centre and 1 point on a share nine times in ten, but another choice of orbitals often changes a share by 10 to 60% of itself, and typically moves a centre by 0.1 eV, or by 0.3 for an early metal's d and 0.7 for a metal's p."}, "notes": ["Our DFT code projects the states on free atoms' orbitals, made orthogonal by Löwdin's method, and our own script averages over energy, so counts and shares are approximate.", "A shell's centre is the mean energy of the middle 80% of its filled states, over all its element's atoms, and its marks are the means around their 10% and 90% points. Its count includes its share of the bonds, so a formally empty shell has one too.", "Energies are from the Fermi level, and states are counted down to −17 eV. A shell may have gaps between its marks, so its centre is a mean and needn't be a level. Weight in a distant band can pull a mark far out, and the centre too.", "Densities of states are of both spins, and are converged to about 5%, except beside narrow peaks and in dips. Those at the Fermi level are averaged over about 0.1 eV, so beside a steep edge they take in its tail.", "The rest of the states lies in shells that aren't named, such as most elements' outer s, or in no orbital, as between the atoms. Most metals' empty p shells aren't projected on, so their neighbours' counts and shares take in part of that weight."], "values": {"filled_shells": {"Zr 4d": {"electrons_per_atom": 3.0, "centre_eV": -4.02, "lower_mark_eV": -9.6, "upper_mark_eV": -1.2}, "Mo 4d": {"electrons_per_atom": 5.1, "centre_eV": -3.51, "lower_mark_eV": -7.0, "upper_mark_eV": -0.9}, "B 2p": {"electrons_per_atom": 2.5, "centre_eV": -4.95, "lower_mark_eV": -9.3, "upper_mark_eV": -2.4}}, "states_at_the_fermi_level_per_eV_per_atom": 0.24, "mean_states_per_eV_per_atom_in_ranges_from_the_fermi_level": {"−1.5 to 0 eV": 0.19, "−0.3 to 0 eV": 0.23, "0 to 0.3 eV": 0.27, "0 to 1.5 eV": 0.4}, "shares_at_the_fermi_level_percent": {"Mo 4d": 56, "Zr 4d": 24, "B 2p": 18, "the rest": 3}, "states_at_the_fermi_level_per_eV_per_atom_of_its_element": {"Zr 4d": 0.29, "Mo 4d": 0.67, "B 2p": 0.071}}, "structure": {"cell": {"a": 3.379, "b": 19.34, "c": 3.14}, "sites": [["Zr", "4c", 0, 0.0723, 0.25], ["Mo", "4c", 0, 0.7947, 0.25], ["B", "4c", 0, 0.3795, 0.25], ["B", "4c", 0, 0.4767, 0.25], ["B", "4c", 0, 0.6695, 0.25]], "relaxed_in": "r²SCAN", "starting_structure": "a calculated one from the Alexandria database"}, "ground_state": {"method": "r²SCAN", "program": "our DFT code", "energy_above_hull_meV_per_atom": 65, "magnetic_order": "none"}, "notes_on_the_results": {"notes": ["Within 1.5 eV of the Fermi level the density of states, per eV and atom and averaged over about 0.1 eV, is highest (0.50) at +0.80 eV. Within 1.5 eV of the Fermi level it is lowest (0.10) at −1.10 eV."]}, "run_times": {"this_property": ["Our DFT code, r²SCAN single point with density of states (10 atoms, 11×11×11 k-mesh, 8,400-point k-mesh for the density of states): 30 s on 16 vCPUs (AMD EPYC)."]}}